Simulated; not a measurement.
{"formula": "SrCuScSe3", "space_group": "Cmcm", "property": "relaxed structure and formation energy", "method": {"name": "r²SCAN", "program": "dft", "known_error": "On compounds other than oxides and halides in our tests, it missed measured formation enthalpies by 0.06 eV per atom and volumes by 1.6% on average. Its competing phases and elements may have used any of our builds. Put on one zero, their energies agreed within 0.13 meV per atom in nine of ten, but about one magnetic run in fifty ended in another state."}, "notes": ["A learned potential took the relaxation's first steps, and DFT finished it. No distortion of lower symmetry was looked for, except any that an order of spins or orbitals brings, so the crystal may be unstable against one.", "The hull is built from a list of measured and predicted phases of these elements, in the same method. Most of those were relaxed by a learned potential and then loosely by DFT, which in a few left the potential's cell as it was.", "In our tests the cohesive energies of 22 transition metals missed by 0.4 eV per atom on average, and a compound carries its elements' errors in proportion.", "A label such as Se1 counts that element's sites, in the structure's order.", "Our list of phases has no other structure of this formula, so none was compared.", "r²SCAN puts Cu's and Ag's filled d levels too high, so such a compound's gap is typically 0.6 to 1.1 eV too narrow, and can close."], "values": {"formation_energy_eV_per_atom": -1.692, "energy_above_hull_meV_per_atom": 0, "cohesive_energy_eV_per_atom": 4.58, "band_gap_eV": 0.94, "gap_is_direct": false, "least_direct_gap_eV": 1.16, "density_g_per_cm3": 5.27, "volume_Å3_per_atom": 22.74, "magnetic_order": "none", "dimensions_of_bonding": 3, "is_polar": false, "nearest_neighbours_Å": {"Cu–Se": 2.41, "Sc–Se": 2.74, "Sr–Se": 3.1}, "neighbours": {"Sr": "8 Se (2 at 3.10, 4 at 3.19 and 2 at 3.51 Å)", "Cu": "4 Se (2 at 2.41 and 2 at 2.44 Å) and 4 Sc at 3.26 Å [CuSe₄ tetrahedron]", "Sc": "6 Se (2 at 2.74 and 4 at 2.75 Å) and 4 Cu at 3.26 Å [ScSe₆ octahedron]", "Se1": "2 Cu at 2.44 Å (110° apart), 2 Sc at 2.74 Å and 2 Sr at 3.10 Å", "Se2": "1 Cu at 2.41 Å, 2 Sc at 2.75 Å and 3 Sr (2 at 3.19 and 1 at 3.51 Å)"}, "shortest_distances_of_other_pairs_Å": {"Sr–Cu": 3.55, "Sr–Sr": 3.99, "Cu–Cu": 3.99, "Sc–Sc": 3.99}, "lowest_mixture_of_other_formulas": [{"formula": "SrSc2Se4", "space_group": "Pnma", "share_of_atoms": 0.583, "formation_energy_eV_per_atom": -2.106, "structure_is_by_analogy": true}, {"formula": "Cu3Se2", "space_group": "P-42_1m", "share_of_atoms": 0.208, "formation_energy_eV_per_atom": -0.191, "structure_is_from": "the Materials Project"}, {"formula": "SrSe", "space_group": "Fm-3m", "share_of_atoms": 0.167, "formation_energy_eV_per_atom": -2.376, "structure_is_from": "the Materials Project"}, {"formula": "Cu", "share_of_atoms": 0.042}], "energy_above_that_mixture_meV_per_atom": -28}, "structure": {"cell": {"a": 3.987, "b": 13.438, "c": 10.186}, "sites": [["Sr", "4c", 0, 0.2484, 0.25], ["Cu", "4c", 0, 0.5296, 0.25], ["Sc", "4a", 0, 0, 0], ["Se", "4c", 0, 0.9249, 0.25], ["Se", "8f", 0, 0.366, 0.5573]], "relaxed_in": "r²SCAN", "before_relaxation": {"source": "a calculated one, made by putting other elements into a structure from the Materials Project or the Crystallography Open Database and relaxing it with the learned potential PET-OMat", "space_group": "Cmcm", "cell": {"a": 3.995, "b": 13.477, "c": 10.233}, "sites": [["Sr", "4c", 0, 0.2469, 0.25], ["Cu", "4c", 0, 0.5301, 0.25], ["Sc", "4a", 0, 0, 0], ["Se", "4c", 0, 0.9246, 0.25], ["Se", "8f", 0, 0.365, 0.5562]]}}, "notes_on_the_results": {"notes": ["Through its 8 Se, Sr shares faces with 2 Sr, edges with 4 Sr, 3 Cu and 6 Sc, and corners with 4 Cu and 4 Sc. Through its 4 Se, Cu shares edges with 3 Sr and 4 Sc, and corners with 4 Sr and 2 Cu (Cu–Se–Cu 110°). Through its 6 Se, Sc shares edges with 6 Sr, 4 Cu and 2 Sc, and corners with 4 Sr and 2 Sc (Sc–Se–Sc 137°).", "The formation energy is relative to fcc Sr (ferromagnetic in r²SCAN, unlike the real metal; the moments lower that metal by about 8 meV per Sr atom), fcc Cu, hcp Sc (ferromagnetic in r²SCAN, unlike the real metal; the moments lower that metal by about 40 meV per Sc atom) and trigonal Se.", "No moments survive from a start with parallel spins.", "The band gap is indirect, from Γ to the zone-boundary point k = (0, 1, 0). The least direct gap lies at the zone-boundary point k = (0, 1, 0). Here k is in the reciprocal axes of the conventional cell."]}, "run_times": {"relaxation_and_ground_state": ["The learned potential PET-MAD, first guess at the structure, which DFT may not use (12 atoms): 16 s on 4 vCPUs (AMD EPYC).", "r²SCAN single point, 3 runs (12 atoms): from 19 s (180 k-points) to 28 s (192 k-points) on 4 vCPUs (AMD EPYC), summing to 67 s.", "r²SCAN relaxation (12 atoms, 80 k-points, 4 steps): 11 s on 16 vCPUs (AMD EPYC).", "r²SCAN single point with band energies (12 atoms, 96 k-points, bands at 99 k-points): 14 s on 16 vCPUs (AMD EPYC).", "r²SCAN single point with band energies (12 atoms, 96 k-points, bands at 8 k-points): 20 s on 4 vCPUs (AMD EPYC).", "Together these used 14 vCPU-minutes."]}}